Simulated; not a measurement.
{"formula": "Cu2CdGeTe2S2", "space_group": "C2", "property": "lattice thermal conductivity", "of": {"temperature_K": 600}, "method": {"name": "the phonons' Boltzmann equation with three-phonon, four-phonon and isotope scattering, and wave-like tunnelling between branches, on forces from r²SCAN", "program": "The DFT code, phono3py 4.13 and FourPhonon 1.3, with our own scripts for the force constants", "known_error": "In our tests near 300 K, some in PBEsol, crystals that were too anharmonic for this method or had imaginary modes came out at 0.3 to 4 times the measured value."}, "notes": ["Te and S are ordered here on sites with like surroundings, over which a real sample may mix them at random. The conductivity is the ordered model's. Scattering by disorder is left out, so the disordered alloy's may be several times lower, above all where it mixes unlike masses.", "Wavevectors q are in the reciprocal axes of the conventional cell.", "The values leave out spin–orbit coupling.", "The remaining notes are on the crystal's structure and ground state.", "r²SCAN puts Cu's and Ag's filled d levels too high, so such a compound's gap is typically 0.6 to 1.1 eV too narrow, and can close."], "caution": "Some of these results are doubtful; see the notes after them.", "structure": {"cell": {"a": 12.505, "b": 5.831, "c": 5.839, "beta": 116.08}, "sites": [["Cu", "4c", 0.2502, 0, 0.3031], ["Cd", "2a", 0, 0.479, 0], ["Ge", "2b", 0, 0.0397, 0.5], ["Te", "4c", 0.142, 0.7794, 0.8721], ["S", "4c", 0.1306, 0.2427, 0.3984]], "relaxed_in": "r²SCAN", "starting_structure": "a calculated one from the Open Quantum Materials Database"}, "values": {"conductivity_W_per_m_K": null}, "ground_state": {"method": "r²SCAN", "program": "dft", "energy_above_hull_meV_per_atom": 41, "magnetic_order": "none"}, "notes_on_the_results": {"notes": ["The conductivity isn't settled, since in displacements as large as thermal motion's at 600 K the cubic forces are 31.5% of the harmonic ones, and we trust force constants of the lattice at rest only up to 30%. Its phonons' widths are on average 6.4% of their frequencies. The fitted force constants give no imaginary phonon.", "The solution itself came to 1.71 W/(m K), as a mean over directions. That and the figures below may be far off, and count as no values. In our tests, crystals that were too anharmonic mostly came out at 0.4 to 0.9 times their measured conductivities, but CuI at 4 times. The force constants were fitted to the forces in 178 randomly displaced supercells, with Born charges found by perturbation theory with r²SCAN.", "By direction, the solution came to 1.72 W/(m K) along a, 1.73 along b and 1.76 along c, and its principal values are 1.59, 1.73 and 1.80. The lowest lies 27° from the normal to b and c.", "The heat capacity is 1.71 MJ/(m³ K). In displacements as large as classical thermal motion's, the cubic forces are 32% of the harmonic ones. The strongest bonds set that figure, which says little of a loosely held atom. Over all the modes, most of which carry little heat, the phonons' widths are on average 6.4% of their frequencies, and would be 3.4% without four-phonon scattering. Four-phonon collisions make 23% of the scattering of those that carry the heat.", "Half of the heat is carried by phonons below 27 cm⁻¹, and nine tenths below 56, in a spectrum that reaches 344 and whose widest gap runs from 282 to 311. Half is carried by free paths of over 55 nm, in modes that hold 0.33% of the heat capacity. Half is carried by phonons that are faster than 2.1 km/s, and half by those that live longer than 22 ps. These medians follow whichever modes still carry the heat, so more scattering can raise them.", "By frequency, 31% of the heat is carried below 20 cm⁻¹, and from there, in steps of 10 cm⁻¹, the shares are 24, 19, 13, 4, 2 and 2%, with 5% above 80. By branch, counted from the lowest at each wavevector, the first 6 carry 35, 30, 24, 2, 2 and 1%, and the other 18 together 6%.", "These are the 8 modes with the largest shares of the heat on this mesh of 1,430 wavevectors, each with its number of equivalent wavevectors, its frequency, speed and lifetime, and their joint share: branch 3 at q = (0, 1/13, 0), ×2, 17 cm⁻¹, 3.9 km/s, 87 ps, 3.7%; branch 3 at q = (1/5, 0, 0), ×2, 22 cm⁻¹, 3.7 km/s, 62 ps, 3.2%; branch 3 at q = (1/5, 0, −1/11), ×2, 26 cm⁻¹, 4.0 km/s, 45 ps, 2.8%; branch 1 at q = (0, 0, 1/11), ×2, 11 cm⁻¹, 2.4 km/s, 120 ps, 2.7%; branch 3 at q = (1/5, 1/13, 0), ×4, 30 cm⁻¹, 3.9 km/s, 24 ps, 2.2%; branch 2 at q = (0, 1/13, 1/11), ×4, 16 cm⁻¹, 2.5 km/s, 53 ps, 2.0%; branch 3 at q = (1/5, 1/13, −1/11), ×4, 33 cm⁻¹, 4.1 km/s, 19 ps, 2.0%; branch 2 at q = (1/5, 1/13, −1/11), ×4, 16 cm⁻¹, 2.3 km/s, 61 ps, 1.9%. The modes nearest Γ also stand for the longer waves that the mesh misses, so their shares, and those of the lowest frequencies, depend on the mesh. The four-phonon rates are sampled at random, so the lifetime and share of a mode that is scattered mostly that way can be far off.", "It would be 31% higher without four-phonon scattering, the same with one isotope of each element, and the same by relaxation times, which treat every collision as resisting the flow. Tunnelling between modes gives 7% of it, or 0.12 W/(m K), which is left out of the shares of the heat above. Our own correction for the longest sound waves, which phono3py's mesh samples poorly, gives 16% of the conductivity. In grains of 100 nm, whose walls scatter every phonon, it is 1.07 W/(m K), or 63% as much. Of the heat in those grains, tunnelling aside, half is carried below 35 cm⁻¹ and nine tenths below 73, and the lowest three branches carry 82%. With the bulk crystal's tunnelling, the conductivity within such a grain is 1.03 W/(m K) along a, 1.12 along b and 1.12 along c. Tunnelling isn't calculated again for the mean values without four-phonon scattering, with one isotope of each element and in grains, but is held at 0.12 W/(m K).", "By the fitted force constants, the lowest optical mode at Γ is 53 cm⁻¹, with 34% of its kinetic energy on Cd, 32% on Te and 27% on Cu; and the lowest mode of the waves that double the cell, at q = (1/2, 1/2, 1/2), is 42 cm⁻¹, with 40% of its kinetic energy on Cd and 40% on Te.", "At 600 K its phonons are strongly damped. Heat then also shifts their frequencies, which is left out, and can change the value by a third or more.", "A separate calculation of its harmonic spectrum, by frozen waves, found no imaginary mode at its own wavevectors."]}, "run_times": {"this_property": ["Drawing of randomly displaced supercells: 1 s on 4 vCPUs (AMD EPYC).", "r²SCAN single point, 182 runs: from 15 s (24 atoms, 32 k-points) to 66 s (40 atoms, 60 k-points) on 16 vCPUs (AMD EPYC), summing to 93 min.", "r²SCAN DFPT permittivity and Born charges with their ground state (8 atoms, 200 k-points, further k-points of its own for the field's response): 2.2 min on 16 vCPUs (AMD EPYC).", "phono3py and FourPhonon, phonon Boltzmann transport with three-phonon scattering and randomly sampled four-phonon processes, after a fit of force constants to given forces (8 atoms, 1,430 three-phonon q-points): 6.2 min on 16 vCPUs (AMD EPYC).", "Together these used 27 vCPU-hours."]}}